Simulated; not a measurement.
{"step": "Si• + H₂ → Si–H + H", "site": "a dangling bond on Si, backed by two Si and one O", "place": "0.7 Å into the Si from interface 1, the upper (001) face of Si under HfSiO₄", "stack": "HfSiO₄ on Si(001)", "series": ["a molecule that passivates one dangling bond and frees an H atom (at H108, a dangling bond on Si, backed by two Si and one O) in a stack of HfSiO₄ on Si(001), by the molecule", "the step X• + H₂ → X–H + H (X is the site's own atom), at the dangling bonds in a stack of HfSiO₄ on Si(001)"], "model": "The clean cell has 234 atoms and is 10.9 × 10.9 Å in the plane. It repeats 17 Å of Si and 16 Å of amorphous HfSiO₄, with no vacuum. The cell is a periodic stack of 17 Å of Si(001), at its own r²SCAN lattice in the plane, and 16 Å of amorphous HfSiO₄, of about 5.5 g/cm³. The channel's two faces have 24 Si–O and 4 Si–H bonds, and 2 Si–Si between their own atoms. The film has just enough oxygen to close every shell. The learned potentials NEP89 and PET-MAD melted the film and cooled it over about 160 ps, with restraints that kept the faces' chosen bonds, the layers and a small dipole, and kept it from crystallising. It was chosen from several such quenches for a clean gap and a weak field in the channel, in r²SCAN. r²SCAN made and undid 24 defects in it, to let it settle, and relaxed its atoms and its period. A real interface has many local structures, and this is only one model.", "method": "Plane-wave PAW DFT in our DFT code, with waves that fade out about a cutoff of 510 eV and end at 561, the one k-point (¼, ¼, ¼) and 0.01 eV of Gaussian smearing. A model of springs sketched routes for this step, with its possible partners and the sides from which they meet. A learned potential followed those, and proposed 3 routes. The meta-GGA r²SCAN took a single point at each one's top, and relaxed the ends of each, with all atoms free in a fixed lattice. It ran a climbing-image nudged elastic band of five inner images on 2 of them, and the one with about the lowest top is given, with a preference for the named bonds and for low ends. The screened hybrid HSE06 then relaxed that route's ends and band again. The values in the double range-separated hybrid HISS and the long-range corrected hybrid LC-ωPBE are single points on HSE06's structures. The values in r²SCAN+rVV10 and the GGA RPBE are single points on r²SCAN's structures. The periodic images of each stage's fitted dipole are removed by this study's own model of layered dielectrics. Every functional's start, top and end were solved with a search for lower electronic states. This is one step at one site of one model, and another mechanism can be lower. The energies have no vibrations, tunnelling or temperature.", "known_errors": "Against 10 measured activation energies of H₂'s reaction with dangling bonds and of the H's loss, with zero-point terms, HSE06 was 0.35 eV off on average (16% of their size). That missed our marks, but beat predicting no change between like cases. The others' mean misses were: HISS 0.36 eV (17%), r²SCAN 0.39 eV (18%). At the Si and Ge of a channel, its barriers counted from H₂ in the gas were on average 0.33 eV too low (21%), and its energies to free an H atom 0.48 eV too high (18%). Some of the measured barriers count from H₂ dissolved in the oxide, which could move that first error by 0.1 eV (6%) either way. Those are all in Si, SiGe, SiC or SiO₂, and no other material's, passivant's or step's energy was checked. In 162 cases drawn at random, a wider search from another seed found a top over 0.1 eV lower in r²SCAN for 11, by up to 1.05 eV (65% of its barrier). In 124 cases, VASP's r²SCAN barrier on the same structures differed by 0.01 eV on average (0.9%). A site alone was relaxed once from the clean stack's structure, with no search for lower forms. ", "notes": ["In HSE06 and r²SCAN the H that is given off ends bonded to Si95, and not as a free atom.", "In r²SCAN another route's end, with the products placed otherwise, lies 0.07 eV under this one's, so the barrier from there is that much higher.", "In HSE06, HISS and LC-ωPBE the end has spin or a change of bonds elsewhere in the stack. Its energy then depends on this thin cell, so no barrier or reaction energy uses it.", "In RPBE the end has a hole in the stack's own bands, or on atoms further from the site. Its energy then may depend on this thin cell, so no barrier or reaction energy uses it."], "conventions": "The reaction energy is the end's less the start's. Each is this route's own local minimum, with the reactants or the products side by side, and their lowest form can lie well under it. Atoms keep their numbers in the clean stack, but for added ones and the site's own H, which follow those, and z runs across the layers. Each near atom is given in one periodic image, so a bond may cross the cell's edge. An IAO charge is an atom's charge in our DFT code's intrinsic atomic orbitals.", "bonds_in_HSE06": {"broken": ["Si87–Si95", "H235–H236"], "formed": ["Si95–H236", "Si97–H235"]}, "barrier_eV": {"HSE06": 0.68, "HISS": 0.85, "LC-ωPBE": 1.0, "r²SCAN": 0.63, "r²SCAN+rVV10": 0.64, "RPBE": 0.53}, "reverse_barrier_eV": {"r²SCAN": 0.74, "r²SCAN+rVV10": 0.73}, "reaction_energy_eV": {"r²SCAN": -0.1, "r²SCAN+rVV10": -0.09}, "eV over the neutral dangling bond alone and H₂ in the gas": {"start": {"HSE06": 0.2, "HISS": 0.17, "LC-ωPBE": 0.18, "r²SCAN": 0.13, "r²SCAN+rVV10": 0.03, "RPBE": 0.43}, "top": {"HSE06": 0.87, "HISS": 1.02, "LC-ωPBE": 1.18, "r²SCAN": 0.76, "r²SCAN+rVV10": 0.67, "RPBE": 0.96}, "end": {"r²SCAN": 0.03, "r²SCAN+rVV10": -0.06}}, "eV over the neutral passivated site alone and a free H atom": {"start": {"HSE06": -0.79, "HISS": -0.74, "LC-ωPBE": -0.68, "r²SCAN": -0.97, "r²SCAN+rVV10": -1.05, "RPBE": -0.82}, "top": {"HSE06": -0.11, "HISS": 0.11, "LC-ωPBE": 0.32, "r²SCAN": -0.34, "r²SCAN+rVV10": -0.41, "RPBE": -0.28}, "end": {"r²SCAN": -1.07, "r²SCAN+rVV10": -1.13}}, "reaction_energy_between_the_separated_parts_eV": {"HSE06": 0.99, "HISS": 0.91, "LC-ωPBE": 0.86, "r²SCAN": 1.1, "r²SCAN+rVV10": 1.08, "RPBE": 1.24}, "agreement_of_the_functionals": {"spread_of_the_barrier": "0.47 eV, or 69% of HSE06's barrier", "all_give_the_reaction_energy_one_sign": true}, "paths": {"HSE06": {"distance_along_it_angstrom": [0.0, 0.23, 0.6, 1.31, 2.08, 2.87, 3.62], "uncorrected_energy_eV": [0.0, 0.0, 0.03, 0.15, 0.68, -0.05, -0.11], "lengths_angstrom": {"Si87–Si95": [2.39, 2.39, 2.39, 2.39, 2.54, 2.66, 3.14], "Si95–H236": [3.02, 2.95, 2.78, 2.45, 1.95, 1.54, 1.51], "Si97–H235": [2.71, 2.59, 2.45, 2.22, 1.68, 1.48, 1.48], "H235–H236": [0.75, 0.75, 0.75, 0.77, 1.12, 2.14, 2.3]}}, "r²SCAN": {"distance_along_it_angstrom": [0.0, 0.52, 1.07, 1.57, 2.13, 2.91, 3.58], "uncorrected_energy_eV": [0.0, 0.03, 0.11, 0.23, 0.63, -0.05, -0.1], "lengths_angstrom": {"Si87–Si95": [2.39, 2.39, 2.39, 2.4, 2.56, 2.7, 3.1], "Si95–H236": [3.06, 2.87, 2.59, 2.36, 1.92, 1.54, 1.51], "Si97–H235": [2.73, 2.47, 2.29, 2.11, 1.7, 1.48, 1.48], "H235–H236": [0.75, 0.75, 0.76, 0.78, 1.11, 2.11, 2.32]}}}, "hydrogen's_vibrations_in_r²SCAN": {"moving_atoms_with_all_others_held": ["H235", "H236"], "harmonic_modes_per_cm": {"start": [243, 255, 323, 434, 440, 4297], "top": ["1400i", 492, 601, 797, 954, 1300], "end": [563, 618, 652, 787, 2007, 2197], "H₂ in the gas": [4437]}, "zero_point_energy_to_add_eV": {"barrier": {"H": -0.115, "D": -0.081}, "top_over_H₂_in_the_gas": {"H": -0.02, "D": -0.01}, "reverse_barrier": {"H": -0.166, "D": -0.118}, "reaction_energy": {"H": 0.051, "D": 0.036}}}, "rates": {"about": "Estimates as (kT/h) exp(−barrier/kT), with any zero-point term above, and with no entropy or tunnelling. They are for atoms that already lie as at that end, so the supply of a reactant isn't in them. A barrier under 0.15 eV has none, nor has a path with no top between its ends, or an end that is held or that lies over a dip. The isotope ratio is from the harmonic partition functions of the modes above. An error of 0.1 eV is a factor of 18 at 125 °C, and of 6 at 400 °C.", "forward at 125 °C": {"log10_per_second": {"HSE06": 5.8, "HISS": 3.6, "LC-ωPBE": 1.7, "r²SCAN": 6.4, "r²SCAN+rVV10": 6.3, "RPBE": 7.7}, "spread_in_decades": 6.0, "rate_over_that_with_D_for_every_moving_H": 4.6}, "forward at 400 °C": {"log10_per_second": {"HSE06": 8.9, "HISS": 7.6, "LC-ωPBE": 6.5, "r²SCAN": 9.3, "r²SCAN+rVV10": 9.2, "RPBE": 10.0}, "spread_in_decades": 3.5, "rate_over_that_with_D_for_every_moving_H": 2.9}, "reverse at 125 °C": {"log10_per_second": {"r²SCAN": 5.7, "r²SCAN+rVV10": 5.8}, "spread_in_decades": 0.1, "rate_over_that_with_D_for_every_moving_H": 4.2}, "reverse at 400 °C": {"log10_per_second": {"r²SCAN": 8.8, "r²SCAN+rVV10": 8.9}, "spread_in_decades": 0.1, "rate_over_that_with_D_for_every_moving_H": 2.3}}, "electrons_in_HSE06": {"gap of Si, eV": 1.13, "start": {"iao_charges": {"H235": -0.02, "H236": 0.02, "Si97": 0.49}, "hirshfeld_spins": {"Si97": 0.53}, "localised orbitals over the valence edge of Si": [{"eV": -0.07, "spin": "up", "filling": 1.0, "largest_shares": {"Si97": 0.31, "Si91": 0.08, "Si94": 0.06, "H235": 0.05}}]}, "top": {"iao_charges": {"H235": -0.06, "H236": -0.04, "Si97": 0.62}, "hirshfeld_spins": {"Si97": 0.19, "H236": 0.17, "Si87": 0.1, "Si104": 0.07}, "localised orbitals over the valence edge of Si": [{"eV": 0.08, "spin": "up", "filling": 1.0, "largest_shares": {"H236": 0.12, "Si87": 0.09, "Si97": 0.09, "H235": 0.07}}, {"eV": 1.06, "spin": "down", "filling": 0.0, "largest_shares": {"H236": 0.17, "Si97": 0.1, "Si87": 0.09, "H235": 0.07}}]}, "end": {"iao_charges": {"H235": -0.11, "H236": -0.07, "Si97": 0.65}, "hirshfeld_spins": {"Si87": 0.41, "Si95": 0.07}}}, "ends_in_HSE06": {"start": [{"atom": "H235", "bonds_angstrom": {"H236": 0.748}}, {"atom": "H236", "bonds_angstrom": {"H235": 0.748}}, {"atom": "Si97", "bonds_angstrom": {"O107": 1.667, "Si91": 2.318, "Si94": 2.319}, "bond_angles_degrees": [107.1, 108.9, 114.4]}], "end": [{"atom": "H235", "bonds_angstrom": {"Si97": 1.479}}, {"atom": "H236", "bonds_angstrom": {"Si95": 1.509}}, {"atom": "Si97", "bonds_angstrom": {"H235": 1.479, "O107": 1.664, "Si91": 2.317, "Si94": 2.32}, "bond_angles_degrees": [106.6, 107.6, 108.1, 108.4, 111.4, 114.5]}]}, "near_atoms_in_HSE06_angstrom": {"start": {"H236": [-0.37, 0.23, 1.36], "H235": [0.22, 0.18, 0.91], "Si95": [-1.81, -0.52, -1.18], "Si97": [2.48, 1.11, -0.26], "Si104": [-1.01, -2.47, 0.02], "Si86": [-0.47, 0.86, -2.64], "O115": [-0.7, -2.49, 1.64], "Si94": [0.99, 2.34, -1.54], "O113": [-0.15, 3.01, 1.26], "Si101": [-3.42, 0.8, -0.04], "O170": [1.59, -1.44, 2.9], "O112": [-2.96, 1.7, 1.25], "O154": [-0.85, 1.33, 3.47], "Si102": [0.03, 3.88, -0.07], "O223": [2.21, 1.34, 2.92], "Si91": [3.73, -0.44, -1.46], "O107": [3.52, 2.2, 0.46], "Hf214": [0.5, 2.64, 3.1], "Si138": [2.33, -0.14, 3.61], "Si87": [-3.15, -1.74, -2.74], "O185": [-0.74, -0.99, 4.4], "O133": [-3.13, 0.55, 3.62], "Si156": [-1.71, 0.38, 4.6], "O192": [3.83, -0.75, 3.44], "Si98": [4.62, 3.38, 0.01]}, "top, those over 0.1 Å from the start": {"H236": [0.0, 0.0, 0.0], "H235": [1.03, 0.33, 0.31], "Si95": [-1.61, -0.42, -1.02], "Si97": [2.36, 1.11, -0.36], "Si94": [0.99, 2.42, -1.66], "O113": [-0.08, 2.94, 1.22], "O107": [3.41, 2.14, 0.42], "Si87": [-3.07, -1.67, -2.67], "Si98": [4.55, 3.3, 0.01]}, "end, those over 0.1 Å from the start": {"H236": [-0.52, 0.37, 0.29], "H235": [1.73, 0.34, 0.75], "Si95": [-1.44, -0.24, -0.74], "O112": [-3.04, 1.81, 1.28], "Si87": [-3.18, -1.81, -2.83]}}, "other_routes_in_r²SCAN": ["Its top lies 0.05 eV over the given one's."], "run_times": ["r²SCAN relaxation in our DFT code (234 atoms): 97 s on 16 vCPUs (AMD EPYC).", "r²SCAN single point with a search for lower states in our DFT code, 5 runs (233 to 235 atoms): 191 to 392 s each on 16 vCPUs (AMD EPYC, Intel Xeon).", "sketches of the reaction's routes from a model of springs: 3 s on 2 vCPUs (Intel Xeon).", "searches for saddles and their ends with a learned potential, and not DFT (235 atoms): 52 s on one shared H100.", "r²SCAN single point in our DFT code, 3 runs (235 atoms): 77 to 82 s each on 16 vCPUs (AMD EPYC).", "r²SCAN relaxation of a reaction's end in our DFT code, 7 runs (233 to 235 atoms): 164 to 346 s each on 16 vCPUs (AMD EPYC, Intel Xeon).", "r²SCAN elastic band in our DFT code, 2 runs (235 atoms): 938 to 1,171 s each on 32 vCPUs (AMD EPYC).", "HSE06 relaxation in our DFT code (234 atoms): 419 s on 16 vCPUs (AMD EPYC).", "HSE06 single point with a search for lower states in our DFT code (234 atoms): 46 s on one H200.", "HSE06 relaxation of a reaction's end in our DFT code, 3 runs (233 to 235 atoms): 765 to 2,540 s each on 16 vCPUs (AMD EPYC, AMD EPYC 9R45, Intel Xeon Platinum 8488C).", "HSE06 elastic band in our DFT code (235 atoms): 235 s on one H100.", "HSE06 single point with a search for lower states in our DFT code, 4 runs (233 to 235 atoms): 799 to 2,298 s each on 32 vCPUs (AMD EPYC, AMD EPYC 9755, Intel Xeon).", "HISS single point with a search for lower states in our DFT code, 4 runs (233 to 235 atoms): 791 to 2,541 s each on 32 vCPUs (AMD EPYC, AMD EPYC 9755, Intel Xeon).", "HISS single point with a search for lower states in our DFT code (234 atoms): 94 s on one H100.", "RPBE single point with a search for lower states in our DFT code, 5 runs (233 to 235 atoms): 123 to 186 s each on 16 vCPUs (AMD EPYC).", "r²SCAN+rVV10 single point with a search for lower states in our DFT code, 5 runs (233 to 235 atoms): 193 to 297 s each on 16 vCPUs (AMD EPYC, Intel Xeon).", "LC-ωPBE single point with a search for lower states in our DFT code (235 atoms): 106 s on one H100.", "LC-ωPBE single point with a search for lower states in our DFT code (234 atoms): 92 s on one H200.", "LC-ωPBE single point with a search for lower states in our DFT code, 3 runs (233 to 235 atoms): 3,219 to 8,287 s each on 32 vCPUs (AMD EPYC, Intel Xeon).", "r²SCAN displacements of hydrogen in our DFT code, 3 runs (235 atoms): 562 to 775 s each on 16 vCPUs (AMD EPYC, Intel Xeon)."]}